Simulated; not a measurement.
{"property": "hyperfine couplings of a paramagnetic defect, as ESR and ENDOR would see them", "host": "wurtzite ZnO", "formula": "ZnO", "defect": "Tc on a site of Zn", "symbol": "Tc_Zn", "charge": 2, "spin_S": "1/2", "method": "Every coupling is calculated by DFT, and not measured, in the plane-wave PAW program VASP 6.6.1 (a patched build), with the tensors as in Szász, Hornos, Marsman and Gali (Phys. Rev. B 88, 075202). Each is under its method's name: the screened hybrid HSE06; DD-PBE0, an unscreened hybrid with a share of 1/ε∞ = 0.229 of exact exchange (with ε∞ from r²SCAN in our DFT code); the meta-GGA r²SCAN; or the GGA PBEsol. With less exact exchange a trapped carrier tends to spread further. The cell has 140 sites, on r²SCAN's lattice from our DFT code, with one mean-value k-point, a cutoff of 400 eV and the PAW files O, Tc_sv_GW and Zn_GW. The starting structure and the spin came from an earlier search over sites, shapes and spins, in r²SCAN and HSE06 in our DFT code. HSE06 relaxed it at that spin, aiming at forces under 0.05 eV/Å. Each method was then made self-consistent at that one structure and spin, from HSE06's orbitals. To show the one k-point's error, which is probably smaller in the hybrids, PBEsol was also run on a 2×2×2 Monkhorst–Pack mesh. The contact term includes VASP's perturbative term for the core's polarisation at O and Tc, which VASP finds with a GGA's potential in every method. It leaves out the frozen core's polarisation at Zn. The calculation is scalar-relativistic, with no spin–orbit coupling, and so has no g shift and no orbital term. It has no vibrations either. Nuclear spins, moments and abundances are from EasySpin's table, after Stone (IAEA INDC(NDS)-0658 and 0650). For Zn the quadrupole moment is from Stone's later table (INDC(NDS)-0833).", "lab_check": "For transition-metal guests' own nuclei, the method missed its check against 28 measured couplings: HSE06's median error in a coupling's size was 39%, with 8 within 30%. DD-PBE0's was 39%, r²SCAN's 51% and PBEsol's 48%. Even the 16 d³ and d⁵ ions of V to Fe, which have little orbital moment, were all too small in size in HSE06, by 30 to 57%. The 5 d⁷ and d⁸ ions of Co, Ni and Cu, whose orbital term is left out, were all too large, by 15 to 216%. For nuclei other than transition-metal guests' own, the method passed its check against 73 measured couplings of 45 centres: HSE06's median error in a coupling's size was 7%, with 65 within 30%. DD-PBE0's was 7%, r²SCAN's 10% and PBEsol's 19%. HSE06's median error in 16 measured quadrupole couplings' sizes was 8%, and 58 of 71 centres had the point group of their source's model. Signs weren't checked, and many of the measured values were read from abstracts or from others' tables. Another 8 measured centres have no finished calculation.", "known_error": "In tests in HSE06 on a few centres, the largest coupling of the atom with the most spin changed by up to 7% in a cell twice as large (5 centres, in SiC, AlN, Si₃N₄ and HfO₂), by up to 3% with a higher cutoff and finer grids (9 centres), and by under 1% when relaxed further (10). In the first two of those tests, weaker couplings changed by up to 11% and 6%. All of those were at the Γ point. For five more centres in smaller cells of InGaZnO₄, In₂O₃ and ZnO, three of them at a mean-value point, the higher cutoff and finer grids changed none by over 4%. In narrower gaps the spin reaches further, and the errors are larger: for Se⁺ in Si, in PBEsol, 512 sites on a mesh changed the nearest Si's coupling by about 20%, and a weaker one by over a factor of two. Each PAW file was tested on a few small radicals or free ions, against all-electron X2C in PySCF in the same functional, with the coupling's operator by our own code. Each isotope below has VASP's error in a for the worst test with s-like spin, and for the worst with pure p or d spin, whose a comes from polarisation alone, where there was such a test. Those errors are percentages of the all-electron HSE06 value, and a positive one lies on the side away from zero. With p or d spin, much of r²SCAN's and PBEsol's difference from HSE06 in a is this error in the core's treatment, so b and the atoms' spins compare the functionals more fairly. The field gradients weren't tested in that way. Quadrupole couplings of B, Zn, Ga, Ge and In may be somewhat off. Searching 47 defects again, with three times the random moves, found a state that was over 0.1 eV lower at 5 of their 154 stable charges (3%), all in oxides.", "definitions": "Couplings are for H = S·A·I, with the state's whole spin S, and include the sign of the isotope's magnetic moment. The isotropic part a is the contact term. The axial part b is half of the dipolar principal value of largest size, so an axial tensor has a + 2b along its axis and a − b across it. At g = 2, 28.0 MHz splits a line by 1 mT. Vzz is the electric field gradient's principal value of largest size, and η is |Vxx − Vyy|/|Vzz|. In the methods other than HSE06, b and Vzz are from the principal values whose axes lie nearest to HSE06's. An atom's spin is the net spin, in electrons, of all the space that is nearer to it than to any other atom, so a vacancy's is shared among its neighbours. The parts by angular momentum are those within its PAW sphere, which misses much of a diffuse orbital and can take in some of a neighbour's. Places are in Å from the defect's middle. They and the axes are in the Cartesian frame of the primitive cell below. A small v is a vacancy.", "notes": ["Another state, with S = 3/2, was relaxed too, and in HSE06 lies 0.06 eV above this one, which is too close to tell which is the ground state.", "In PBEsol on the mesh a level is partly filled, or a filled one lies above an empty one, so there the state isn't a gapped ground state at this spin.", "Spin lies in the d shell of Tc. Except in high-spin d⁵ and octahedral d³, the missing orbital term can change its couplings by up to a factor of three, or even their sign."], "structure_in_HSE06": {"in_words": "One Tc lies 0.36 Å from a 4-fold site of Zn, with 5 O at 1.84 to 2.15 Å. Of the host's other atoms, these have drawn apart: O–Zn from 1.98 to 3.10 Å.", "atoms_as_element_x_y_z_spin": ["Tc 0.00 0.00 0.00 0.82", "O 1.58 -0.92 -0.18 0.09", "O -0.08 1.89 -0.20 0.01", "O -1.67 -0.89 -0.20 0.01", "O -0.05 0.03 2.09 0.03", "O -0.05 0.02 -2.15 0.01"]}, "spin_on_all_atoms_by_element": {"HSE06": {"O": 0.16, "Tc": 0.82, "Zn": 0.02}, "DD-PBE0": {"O": 0.17, "Tc": 0.81, "Zn": 0.02}, "r²SCAN": {"O": 0.18, "Tc": 0.79, "Zn": 0.03}, "PBEsol": {"O": 0.18, "Tc": 0.81, "Zn": 0.01}, "PBEsol on the mesh": {"O": 0.14, "Tc": 0.93, "Zn": -0.07}}, "isotopes": {"⁹⁹Tc": {"I": "9/2", "γ/2π_MHz/T": 9.629, "Q_barn": -0.129, "natural_abundance_percent": 0.0, "tests_on_radicals": {"with pure d spin": {"all_electron_a_in_HSE06_MHz": -621, "VASP's_error_percent": {"HSE06": 1, "r²SCAN": 2, "PBEsol": 0}}}}, "¹⁷O": {"I": "5/2", "γ/2π_MHz/T": -5.774, "Q_barn": -0.0256, "natural_abundance_percent": 0.038, "tests_on_radicals": {"with s-like spin": {"all_electron_a_in_HSE06_MHz": -275, "VASP's_error_percent": {"HSE06": 3, "r²SCAN": 15, "PBEsol": 6}}, "with pure p spin": {"all_electron_a_in_HSE06_MHz": -58.8, "VASP's_error_percent": {"HSE06": 5, "r²SCAN": 69, "PBEsol": 19}}, "VASP's_error_in_b_in_HSE06_percent": 2}}, "⁶⁷Zn": {"I": "5/2", "γ/2π_MHz/T": 2.669, "Q_barn": 0.122, "natural_abundance_percent": 4.1, "tests_on_radicals": {"with s-like spin": {"all_electron_a_in_HSE06_MHz": 577, "VASP's_error_percent": {"HSE06": -2, "r²SCAN": -1, "PBEsol": 0}}, "VASP's_error_in_b_in_HSE06_percent": 3}}}, "about_the_shells": "No symmetry was imposed on the runs. The approximate point group has those of the crystal's operations that keep the nearby atoms within 0.07 Å (0.2 Å in a flexible network, if its bonds match), and the main spins and their couplings within 15%, in HSE06 or on a mesh if one was run. Spins and tensors are averaged over it, since the supercell and its k-point often have less symmetry than the defect. Where they split like nuclei by more than that, the group found is too low. A shell is the nuclei of one element that lie about as far from the defect's middle and whose principal values match within about 5% of the largest, by symmetry or by chance. Its values are their mean, and its place, neighbours and axis are those of one of them. Only the defect's own atoms, those with the most spin and the most strongly coupled are given, and none that lies nearly as close to the defect's image in the next cell. The values are for one frozen structure, whose spin can be gathered on fewer atoms than ESR finds. A real centre that hops or tunnels between like distortions shows their average, and one on another of the host's sites may differ.", "approximate_point_group": "Cs", "shells": [{"nucleus": "⁹⁹Tc", "count": 1, "role": "the defect's own and the one with the most spin in HSE06", "place_Å": "0.00 0.00 0.00", "neighbours": "5 O at 1.84 to 2.15 Å", "spin_on_each_atom": {"HSE06": 0.816, "DD-PBE0": 0.812, "r²SCAN": 0.793, "PBEsol": 0.809, "PBEsol on the mesh": 0.926}, "spin_in_its_sphere_in_HSE06": {"s": 0.004, "d": 0.775, "f": 0.001}, "isotropic_a_MHz": {"HSE06": -339, "DD-PBE0": -346, "r²SCAN": -338, "PBEsol": -243, "PBEsol on the mesh": -286}, "core's_part_of_a_in_HSE06_MHz": -79.1, "axial_b_MHz": {"HSE06": -134, "DD-PBE0": -133, "r²SCAN": -122, "PBEsol": -119, "PBEsol on the mesh": -108}, "principal_values_in_HSE06_MHz": [-606, -276, -134], "axis_of_b_in_HSE06": "0.50 0.87 0.00", "quadrupole_coupling_eQVzz/h_MHz": {"HSE06": 70.5, "DD-PBE0": 70.1, "r²SCAN": 64.3, "PBEsol": 62.5, "PBEsol on the mesh": 57.9}, "η_in_HSE06": 0.95}, {"nucleus": "¹⁷O", "count": 1, "place_Å": "1.58 -0.92 -0.18", "from_the_nearest_atom_with_the_most_spin_Å": 1.84, "neighbours": "1 Tc at 1.84 Å and 3 Zn at 2.08 to 2.19 Å", "spin_on_each_atom": {"HSE06": 0.086, "DD-PBE0": 0.087, "r²SCAN": 0.093, "PBEsol": 0.096, "PBEsol on the mesh": 0.098}, "spin_in_its_sphere_in_HSE06": {"s": 0.001, "p": 0.056}, "isotropic_a_MHz": {"HSE06": -5.16, "DD-PBE0": -4.92, "r²SCAN": -12.6, "PBEsol": -1.31, "PBEsol on the mesh": 0.46}, "core's_part_of_a_in_HSE06_MHz": 10.3, "axial_b_MHz": {"HSE06": -15.4, "DD-PBE0": -15.4, "r²SCAN": -14.8, "PBEsol": -15.8, "PBEsol on the mesh": -16.6}, "principal_values_in_HSE06_MHz": [-35.9, 11.4, 9.01], "axis_of_b_in_HSE06": "0.07 -0.04 1.00", "quadrupole_coupling_eQVzz/h_MHz": {"HSE06": 3.21, "DD-PBE0": 3.19, "r²SCAN": 3.12, "PBEsol": 2.87, "PBEsol on the mesh": 2.99}, "η_in_HSE06": 0.44}, {"nucleus": "⁶⁷Zn", "count": 1, "place_Å": "1.63 -0.95 -2.36", "from_the_nearest_atom_with_the_most_spin_Å": 3.02, "neighbours": "4 O at 1.91 to 2.19 Å", "spin_on_each_atom": {"HSE06": 0.008, "DD-PBE0": 0.008, "r²SCAN": 0.01, "PBEsol": 0.012, "PBEsol on the mesh": 0.011}, "spin_in_its_sphere_in_HSE06": {"s": 0.004, "p": 0.001, "d": 0.002}, "isotropic_a_MHz": {"HSE06": 17.0, "DD-PBE0": 17.5, "r²SCAN": 21.5, "PBEsol": 24.0, "PBEsol on the mesh": 19.1}, "axial_b_MHz": {"HSE06": 0.45, "DD-PBE0": 0.47, "r²SCAN": 0.51, "PBEsol": 0.65, "PBEsol on the mesh": 0.68}, "principal_values_in_HSE06_MHz": [17.9, 16.6, 16.4], "axis_of_b_in_HSE06": "-0.15 0.09 0.99", "quadrupole_coupling_eQVzz/h_MHz": {"HSE06": 32.9, "DD-PBE0": 32.9, "r²SCAN": 32.3, "PBEsol": 32.2, "PBEsol on the mesh": 32.5}, "η_in_HSE06": 0.12}, {"nucleus": "¹⁷O", "count": 1, "caution": "Some of these results are doubtful; see the notes after them.", "place_Å": "-0.05 0.03 2.09", "from_the_nearest_atom_with_the_most_spin_Å": 2.09, "neighbours": "3 Zn at 2.02 Å and 1 Tc at 2.09 Å", "spin_on_each_atom": {"HSE06": 0.031, "DD-PBE0": 0.032, "r²SCAN": 0.033, "PBEsol": 0.043, "PBEsol on the mesh": 0.052}, "spin_in_its_sphere_in_HSE06": {"p": 0.016}, "isotropic_a_MHz": {"HSE06": -0.4, "DD-PBE0": -0.39, "r²SCAN": -4.46, "PBEsol": 0.85, "PBEsol on the mesh": 4.04}, "core's_part_of_a_in_HSE06_MHz": 2.96, "axial_b_MHz": {"HSE06": -5.69, "DD-PBE0": -5.7, "r²SCAN": -5.74, "PBEsol": -5.57, "PBEsol on the mesh": -5.44}, "principal_values_in_HSE06_MHz": [-11.8, 5.81, 4.78], "axis_of_b_in_HSE06": "0.86 -0.50 0.08", "quadrupole_coupling_eQVzz/h_MHz": {"HSE06": -2.13, "DD-PBE0": -2.09, "r²SCAN": -1.88, "PBEsol": -1.75, "PBEsol on the mesh": -1.86}, "η_in_HSE06": 0.62, "notes_on_the_results": {"caution": ["Between the one k-point and the mesh, PBEsol differs by over a third in this shell's largest hyperfine coupling, so every method is rough there."]}}, {"nucleus": "⁶⁷Zn", "count": 1, "place_Å": "1.54 -0.90 2.92", "from_the_nearest_atom_with_the_most_spin_Å": 3.42, "neighbours": "4 O at 1.97 to 2.02 Å", "spin_on_each_atom": {"HSE06": 0.004, "DD-PBE0": 0.004, "r²SCAN": 0.005, "PBEsol": 0.006, "PBEsol on the mesh": 0.005}, "spin_in_its_sphere_in_HSE06": {"s": 0.002, "p": 0.002, "d": 0.001}, "isotropic_a_MHz": {"HSE06": 7.17, "DD-PBE0": 7.46, "r²SCAN": 9.89, "PBEsol": 10.8, "PBEsol on the mesh": 7.39}, "axial_b_MHz": {"HSE06": 0.48, "DD-PBE0": 0.49, "r²SCAN": 0.57, "PBEsol": 0.69, "PBEsol on the mesh": 0.76}, "principal_values_in_HSE06_MHz": [8.13, 6.74, 6.64], "axis_of_b_in_HSE06": "0.77 -0.44 0.46", "quadrupole_coupling_eQVzz/h_MHz": {"HSE06": 5.35, "DD-PBE0": 5.35, "r²SCAN": 5.3, "PBEsol": 5.61, "PBEsol on the mesh": 5.93}, "η_in_HSE06": 0.4}, {"nucleus": "¹⁷O", "count": 2, "place_Å": "-0.08 1.89 -0.20", "from_the_nearest_atom_with_the_most_spin_Å": 1.9, "neighbours": "1 Tc at 1.90 Å and 3 Zn at 2.05 to 2.10 Å", "spin_on_each_atom": {"HSE06": 0.012, "DD-PBE0": 0.012, "r²SCAN": 0.013, "PBEsol": 0.024, "PBEsol on the mesh": 0.032}, "isotropic_a_MHz": {"HSE06": 0.63, "DD-PBE0": 0.57, "r²SCAN": -1.53, "PBEsol": 1.05, "PBEsol on the mesh": 3.37}, "core's_part_of_a_in_HSE06_MHz": 0.09, "axial_b_MHz": {"HSE06": -4.38, "DD-PBE0": -4.37, "r²SCAN": -4.35, "PBEsol": -5.08, "PBEsol on the mesh": -6.57}, "principal_values_in_HSE06_MHz": [-8.13, 6.51, 3.53], "axis_of_b_in_HSE06": "0.37 0.03 0.93", "quadrupole_coupling_eQVzz/h_MHz": {"HSE06": 4.3, "DD-PBE0": 4.28, "r²SCAN": 4.16, "PBEsol": 3.92, "PBEsol on the mesh": 3.89}, "η_in_HSE06": 0.42}, {"nucleus": "¹⁷O", "count": 1, "caution": "Some of these results are doubtful; see the notes after them.", "place_Å": "-0.05 0.02 -2.15", "from_the_nearest_atom_with_the_most_spin_Å": 2.15, "neighbours": "3 Zn at 1.95 to 1.97 Å and 1 Tc at 2.15 Å", "spin_on_each_atom": {"HSE06": 0.011, "DD-PBE0": 0.011, "r²SCAN": 0.013, "PBEsol": 0.013, "PBEsol on the mesh": 0.014}, "spin_in_its_sphere_in_HSE06": {"p": -0.001}, "isotropic_a_MHz": {"HSE06": 2.04, "DD-PBE0": 1.92, "r²SCAN": -0.56, "PBEsol": 2.83, "PBEsol on the mesh": 6.26}, "core's_part_of_a_in_HSE06_MHz": -0.12, "axial_b_MHz": {"HSE06": -1.93, "DD-PBE0": -1.9, "r²SCAN": -1.65, "PBEsol": -1.66, "PBEsol on the mesh": -1.64}, "principal_values_in_HSE06_MHz": [4.95, 2.99, -1.81], "axis_of_b_in_HSE06": "0.85 -0.49 -0.17", "quadrupole_coupling_eQVzz/h_MHz": {"HSE06": 0.67, "DD-PBE0": 0.65, "r²SCAN": 0.56, "PBEsol": 0.52, "PBEsol on the mesh": 0.56}, "η_in_HSE06": 0.89, "notes_on_the_results": {"caution": ["Between the one k-point and the mesh, PBEsol differs by over a third in this shell's largest hyperfine coupling, so every method is rough there."]}}, {"nucleus": "⁶⁷Zn", "count": 2, "place_Å": "-0.06 1.99 -2.30", "from_the_nearest_atom_with_the_most_spin_Å": 3.04, "neighbours": "4 O at 1.92 to 2.10 Å", "spin_on_each_atom": {"HSE06": 0.002, "DD-PBE0": 0.002, "r²SCAN": 0.002, "PBEsol": 0.003, "PBEsol on the mesh": 0.003}, "spin_in_its_sphere_in_HSE06": {"s": 0.001}, "isotropic_a_MHz": {"HSE06": 3.79, "DD-PBE0": 3.89, "r²SCAN": 4.45, "PBEsol": 5.25, "PBEsol on the mesh": 5.16}, "axial_b_MHz": {"HSE06": 0.25, "DD-PBE0": 0.25, "r²SCAN": 0.25, "PBEsol": 0.33, "PBEsol on the mesh": 0.42}, "principal_values_in_HSE06_MHz": [4.28, 3.57, 3.51], "axis_of_b_in_HSE06": "-0.02 -0.46 0.89", "quadrupole_coupling_eQVzz/h_MHz": {"HSE06": 25.5, "DD-PBE0": 25.5, "r²SCAN": 24.9, "PBEsol": 24.8, "PBEsol on the mesh": 25.3}, "η_in_HSE06": 0.13}], "agreement_between_methods": {"about": "Each is against HSE06. The overlap is 1 − Σ|s − s′|/Σ(|s| + |s′|) over all atoms, and is 1 where their spins are the same. The counts and the mean are over the shells above that have a principal value of 5 MHz or more in HSE06, and the mean is of the changes' sizes, in the principal value whose axis lies nearest to that of HSE06's largest. DD-PBE0 has nearly HSE06's share of exact exchange in this host, so their agreement is little test.", "DD-PBE0": {"overlap_of_the_atoms'_spins": 1.0, "shells_with_the_same_sign_of_a": "6 of 6", "same_strongest_shell": true, "mean_change_in_the_largest_principal_value_percent": 2}, "r²SCAN": {"overlap_of_the_atoms'_spins": 0.97, "shells_with_the_same_sign_of_a": "5 of 6", "same_strongest_shell": true, "mean_change_in_the_largest_principal_value_percent": 24}, "PBEsol": {"overlap_of_the_atoms'_spins": 0.94, "shells_with_the_same_sign_of_a": "5 of 6", "same_strongest_shell": true, "mean_change_in_the_largest_principal_value_percent": 24}}, "host_crystal": {"space_group": "P6_3mc", "primitive_cell_Å": ["3.2354 0.0000 0.0000", "-1.6177 2.8020 0.0000", "0.0000 0.0000 5.2115"], "supercell_matrix": [[2, 4, -1], [1, -3, -1], [-4, -3, -1]], "nearest_image_Å": 12.4}, "run_times": ["a rough start in PBEsol or PBEsol+U, an HSE06 relaxation, and the couplings in HSE06 and then in the three other methods, and in PBEsol on a mesh, in VASP (140 atoms): 20,537 s on 32 vCPUs (Intel Xeon).", "a rough start in PBEsol or PBEsol+U and an HSE06 relaxation of the other state, in VASP (140 atoms): 6,598 s on 32 vCPUs (AMD EPYC)."]}